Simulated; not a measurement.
{"formula": "K3LuAs2", "space_group": "Ibam", "property": "electric field gradients and quadrupole couplings", "method": {"name": "r²SCAN+rVV10", "program": "dft", "known_error": "In our tests on 74 crystals, 83 quadrupole couplings of various elements lay typically 10% from the measured ones, and within 25% four times in five, though small ones can be far off."}, "notes": ["The gradients are for atoms at rest. Vzz is the tensor's principal value of largest size. A coupling is the size of eQVzz/h, for the isotope's tabulated quadrupole moment Q (Stone, IAEA, INDC(NDS)-0833, 2021). A site's number counts its element's sites in the structure's order.", "Spin–orbit coupling is left out, which can move the gradients at and beside Lu. In our tests it moved some heavy elements' by next to nothing, and Bi's in Bi₂Se₃ by over half.", "The remaining notes are on the crystal's structure and ground state.", "The gap in r²SCAN+rVV10 is typically 20 to 30% too narrow, by our tests."], "structure": {"cell": {"a": 7.851, "b": 15.133, "c": 7.012}, "sites": [["K", "4a", 0, 0, 0.25], ["K", "8j", 0.2106, 0.3102, 0], ["Lu", "4b", 0.5, 0, 0.25], ["As", "8j", 0.1936, 0.5989, 0]], "relaxed_in": "r²SCAN+rVV10", "starting_structure": "a guess, made by putting other elements into another crystal's structure, and relaxing or resizing it with learned potentials"}, "values": {"sites": {"K1": {"Vzz_1e21_V_per_m2": -3.37, "asymmetry": 0.1, "isotope": "39K", "quadrupole_coupling_size_MHz": 4.92, "highest_NQR_line_MHz": 2.46}, "K2": {"Vzz_1e21_V_per_m2": -2.37, "asymmetry": 0.7, "isotope": "39K", "quadrupole_coupling_size_MHz": 3.45, "highest_NQR_line_MHz": 1.86}, "Lu": {"Vzz_1e21_V_per_m2": -12.8, "asymmetry": 0.16, "isotope": "175Lu", "quadrupole_coupling_size_MHz": 1083, "highest_NQR_line_MHz": 232}, "As": {"Vzz_1e21_V_per_m2": 4.92, "asymmetry": 0.0, "Vzz_axis": "at 84° to its shortest bond (to Lu)", "isotope": "75As", "quadrupole_coupling_size_MHz": 37.0, "highest_NQR_line_MHz": 18.5}}}, "ground_state": {"method": "r²SCAN+rVV10", "program": "dft", "energy_above_hull_meV_per_atom": 13, "magnetic_order": "none"}, "notes_on_the_results": {"notes": ["Among the atoms of As, Vzz lies along 2 different directions.", "By Löwdin's projections, As's p orbital along the axis of Vzz holds 1.47 electrons, and the two across it 1.50 each on average. These counts move charge from anions to cations, so they compare only between sites with like neighbours, and to about 0.03 electron. In our tests an imbalance of under 0.2 electron followed the gradient poorly."]}, "run_times": {"this_property": ["r²SCAN+rVV10 single point with electric field gradients (12 atoms, 96 k-points): 31 s on 4 vCPUs (AMD EPYC).", "r²SCAN+rVV10 single point (12 atoms, 96 k-points): 44 s on 4 vCPUs (Intel Xeon).", "Together these used 5.0 vCPU-minutes."]}}